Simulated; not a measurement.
{"formula": "PrTiGe", "space_group": "P4/nmm", "property": "altermagnetism and spin splitting", "method": {"name": "r²SCAN", "program": "our DFT code", "known_error": "Its classing of a given order agreed with a second analysis for all 137 antiferromagnets in our tests, so it is as sure as the calculated order and structure."}, "notes": ["The class leaves out the moments of the 4f electrons that are held in the core, and so holds only while those have no order of their own.", "The remaining notes are on the crystal's structure and ground state.", "Pr is calculated as trivalent, with its 4f electrons held in the core, so their moment and levels are left out. Its PAW file is pslibrary's, regenerated with an added f projector that was set by agreement with VASP.", "r²SCAN can give a metal moments that are too large, or that the real one lacks, and can choose the wrong order."], "caution": "The crystal's structure or ground state is in some doubt; see the notes after the results.", "values": {"is_altermagnet_without_4f_moments": false, "largest_spin_moment_within_a_sphere_without_4f_moments_μB": 0.86}, "structure": {"origin_choice": 2, "cell": {"a": 4.127, "c": 8.15}, "sites": [["Pr", "2c", 0.25, 0.25, 0.3485], ["Ti", "2a", 0.75, 0.25, 0], ["Ge", "2c", 0.25, 0.25, 0.7816]], "relaxed_in": "r²SCAN", "starting_structure": "a measured one from the Crystallography Open Database"}, "ground_state": {"method": "r²SCAN", "program": "our DFT code", "energy_above_hull_meV_per_atom": 5, "magnetic_order_without_4f_moments": "antiferromagnetic"}, "notes_on_the_results": {"notes": ["In the calculated order, spins are opposed in 1/4 of the Ti–Ti pairs at 2.92 Å and in half at 4.13 Å. The real crystal's pattern can be another.", "It isn't an altermagnet, since a translation takes one spin's atoms to the other's, which makes the two spins' bands the same at every k-point. None of the orders that were searched is one.", "The remaining notes are on the crystal's structure and ground state.", "The crystal lies 5 meV per atom above another structure of this formula, one built by analogy in space group I4/mmm.", "In its magnetic order, a distortion shifts atoms by up to 0.06 Å, which is averaged out in the structure that is given."]}}